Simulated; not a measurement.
{"formula": "La2Ni4AlSi3", "space_group": "P-4m2", "property": "electric field gradients and quadrupole couplings", "method": {"name": "r²SCAN", "program": "our DFT code", "known_error": "In our tests on 74 crystals, 83 quadrupole couplings of various elements lay typically 10% from the measured ones, and within 25% four times in five, though small ones can be far off."}, "notes": ["The gradients are for atoms at rest. Vzz is the tensor's principal value of largest size. A coupling is the size of eQVzz/h, for the isotope's tabulated quadrupole moment Q (Stone, IAEA, INDC(NDS)-0833, 2021). A site's number counts its element's sites in the structure's order."], "caution": "Some of these results are doubtful; see the notes after them.", "structure": {"cell": {"a": 4.09, "c": 9.792}, "sites": [["La", "2g", 0, 0.5, 0.247], ["Ni", "1a", 0, 0, 0], ["Ni", "1b", 0.5, 0.5, 0], ["Ni", "2g", 0, 0.5, 0.6322], ["Al", "1c", 0.5, 0.5, 0.5], ["Si", "1d", 0, 0, 0.5], ["Si", "2g", 0, 0.5, 0.8803]], "relaxed_in": "r²SCAN", "starting_structure": "a calculated one from the Alexandria database"}, "values": {"sites": {"La": {"Vzz_1e21_V_per_m2": 6.32, "asymmetry": 0.29, "isotope": "139La", "quadrupole_coupling_size_MHz": 31.5, "highest_NQR_line_MHz": 6.69}, "Ni1": {"Vzz_1e21_V_per_m2": 0.0}, "Ni2": {"Vzz_1e21_V_per_m2": 0.27, "asymmetry": 0.0, "isotope": "61Ni", "quadrupole_coupling_size_MHz": 1.07, "highest_NQR_line_MHz": 0.536}, "Ni3": {"Vzz_1e21_V_per_m2": 2.27, "asymmetry": 0.43, "isotope": "61Ni", "quadrupole_coupling_size_MHz": 8.9, "highest_NQR_line_MHz": 4.59}, "Al": {"Vzz_1e21_V_per_m2": -1.65, "asymmetry": 0.0, "Vzz_axis": "along c", "isotope": "27Al", "quadrupole_coupling_size_MHz": 5.84, "highest_NQR_line_MHz": 1.75}, "Si1": {"Vzz_1e21_V_per_m2": -2.25, "asymmetry": 0.0}, "Si2": {"Vzz_1e21_V_per_m2": 0.46, "asymmetry": 0.17}}}, "ground_state": {"method": "r²SCAN", "program": "our DFT code", "energy_above_hull_meV_per_atom": 15, "magnetic_order": "none"}, "notes_on_the_results": {"notes": ["By Löwdin's projections, Al's p orbital along the axis of Vzz holds 0.84 electrons, and the two across it 0.72 each on average. These counts move charge from anions to cations, so they compare only between sites with like neighbours, and to about 0.03 electron. In our tests an imbalance of under 0.2 electron followed the gradient poorly.", "At Ni1, Vzz is under 0.005 in size, and is counted as zero.", "The gradient at Ni2 and Ni3 is less sure than the known error says. In our repeats of gradients over 0.3 × 10²¹ V/m² that passed our other checks, our DFT code's and VASP's sizes differed by over a quarter at 17 of 48 sites of Ni and 12 of 44 of Ir, against 4% of all others.", "At La, Ni2, Ni3, Si1 and Si2, a coarser mesh of k-points may change the gradient by up to a quarter, or by 0.04 × 10²¹ V/m² where it is small."]}, "run_times": {"this_property": ["Our DFT code, r²SCAN single point with electric field gradients (10 atoms, 2,352 k-points): 31 s on 16 vCPUs (AMD EPYC).", "Our DFT code, r²SCAN single point with electric field gradients (10 atoms, 1,152 k-points): 77 s on 4 vCPUs (AMD EPYC).", "Our DFT code, r²SCAN single point (10 atoms, 576 k-points): 45 s on 4 vCPUs (AMD EPYC).", "Together these used 16 vCPU-minutes."]}}